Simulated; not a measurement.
{"formula": "FrCaBiCl6", "space_group": "P312", "property": "refractive index and optical absorption", "method": {"name": "r²SCAN with spin–orbit coupling, by independent particles, with the shift that would give HSE06's gap without the coupling, and without excitons, local fields or phonons", "program": "dft", "known_error": "In our tests it missed 15 measured gaps of compounds of Tl, Pb or Bi by 0.4 eV on average, mostly too low, and eight refractive indices were 4% too high."}, "notes": ["Each transition is smeared by 0.1 eV, which limits how well an onset is placed.", "The remaining notes are on the crystal's structure and ground state.", "Nearly all the compounds of Fr from which the hull is built are copies of like elements' compounds, so a missing competing phase is likelier than usual.", "Without spin–orbit coupling, the gap in r²SCAN+rVV10 of a compound of Pb, Bi or Po can be far wider than the real one, as it is in PbTe and Bi₂Te₃.", "With spin–orbit coupling a gap in r²SCAN+rVV10 is usually too narrow, so it needn't be nearer the real one than the gap without."], "values": {"refractive_index_at_long_wavelengths": 1.76, "electronic_permittivity": 3.09, "refractive_index_at_589_nm": 1.81, "refractive_index_at_589_nm_by_polarisation": {"across c": 1.82, "along c": 1.81}, "birefringence_at_long_wavelengths": 0.01, "birefringence_at_589_nm": 0.012, "abbe_number": 17, "onset_of_direct_absorption_at_1_per_μm_eV": 3.93, "onset_above_band_gap_eV": 0.04, "onset_of_direct_absorption_at_10_per_μm_eV": 3.95, "direct_absorption_at_589_nm_per_μm": 0, "efficiency_of_an_ideal_solar_cell_0.5_μm_thick_by_direct_absorption_percent": 0.1}, "structure": {"cell": {"a": 7.124, "c": 7.623}, "sites": [["Fr", "1a", 0, 0, 0], ["Ca", "1d", "1/3", "2/3", 0.5], ["Bi", "1f", "2/3", "1/3", 0.5], ["Cl", "6l", 0.3797, 0.0011, 0.7056]], "relaxed_in": "r²SCAN+rVV10", "starting_structure": "a guess, made by putting other elements into another crystal's structure, with its cell estimated from like compounds, by learned potentials and a fit to DFT's volumes"}, "ground_state": {"method": "r²SCAN+rVV10", "program": "dft", "energy_above_hull_meV_per_atom": 41, "magnetic_order": "none"}, "notes_on_the_results": {"notes": ["Every transition is moved up by 0.54 eV, which without the coupling would make the least direct gap 5.14 eV, as in HSE06. The coupling narrows r²SCAN's least direct gap by 1.21 eV, to 3.39 eV, which the shift makes 3.93 eV. It narrows r²SCAN's band gap by 1.21 eV, and the same change turns the 5.10 eV in HSE06 into 3.89 eV.", "Up to 11 eV, the mean ε₂, smoothed by 0.1 eV, has 7 peaks, of which the lowest in energy and the most prominent are 3.3 at 4.1 eV, 3.7 at 6.0 eV, 3.6 at 7.5 eV and 2.6 at 8.2 eV.", "Without the coupling, by the same functional and shift, absorption would reach 1 per μm at 5.14 eV, which is 0.04 eV above its band gap of 5.10 eV; the index at 589 nm would be 1.77; the Abbe number would be 24.9; a film's efficiency would be 0.0%."]}, "run_times": {"this_property": ["r²SCAN single point, 2 runs (9 atoms): 16 s (48 k-points) and 46 s (150 k-points) on 4 vCPUs (Intel Xeon).", "r²SCAN single point with band energies, 3 runs (9 atoms, 48 k-points): from 21 s (bands at 7 k-points) to 47 s (bands at 35 k-points) on 4 vCPUs (Intel Xeon), summing to 95 s.", "HSE06 single point with band energies (9 atoms, 3×3×3 k-mesh, bands at 6 k-points): 33 s on 16 vCPUs (Intel Xeon).", "r²SCAN+SOC single point with band energies (9 atoms, 48 k-points, with a search for the band edges over many further k-points): 3.2 min on 16 vCPUs (Intel Xeon).", "r²SCAN+SOC single point with independent-particle optics (9 atoms, 4×4×4 k-mesh, 16×16×16 k-mesh for the optics, 124 empty bands): 25 min on 32 vCPUs (Intel Xeon).", "r²SCAN single point with independent-particle optics (9 atoms, 4×4×4 k-mesh, 16×16×16 k-mesh for the optics, 62 empty bands): 11 min on 16 vCPUs (Intel Xeon).", "r²SCAN single point with independent-particle optics (9 atoms, 4×4×4 k-mesh, 62 empty bands, k·p interpolation between the k-points): 8.5 min on 4 vCPUs (Intel Xeon).", "Together these used 18 vCPU-hours."]}}